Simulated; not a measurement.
{"series": "Ions by the loss of Br from SiClₙBrI, in the gas", "what_changes": "the number of Cl ligands, n", "about": "These values are gathered from the members' own records, and the series may have further members that aren't given here. A pair of members is compared in the methods that have both. The methods disagree on it if two put it in opposite orders, each by more than any stated margin, and it's otherwise too close to tell if one is within that margin. Signs are counted likewise. A percentage is null where the mean size is within the margin. Agreement between methods doesn't show that they're right.", "quantities": [{"quantity": "the threshold at 0 K of dissociative attachment, with the electron on what is lost, in eV", "methods_and_checks": ["A threshold is the least energy that an electron has to bring for the parts at rest, with no barrier or resonance calculated, and a negative one means that the step gives out energy. Single points in PySCF, in a triple-zeta basis with diffuse functions (quadruple zeta for CCSD(T)), on ωB97X-D3(BJ) structures, with a shared spin–orbit shift and, unless the value is vertical, zero-point energy. A member may never have been made. Each ion has the lowest form that any start reached. Other isomers weren't searched for, and may lie lower. Thresholds of attachment aren't checked against measurements."], "members": [{"member": "e⁻ + SiBrI → SiI + Br⁻", "ωB97M-V": 0.39, "PBE0-D3(BJ)": 0.35, "r²SCAN-D4": 0.31, "B2GP-PLYP-D3(BJ)": 0.34, "CCSD(T)": 0.27}, {"member": "e⁻ + SiClBrI → SiClI + Br⁻", "ωB97M-V": -1.19, "PBE0-D3(BJ)": -0.86, "r²SCAN-D4": -0.8, "B2GP-PLYP-D3(BJ)": -0.98, "CCSD(T)": -1.12}, {"member": "e⁻ + SiCl2BrI → SiCl2I + Br⁻", "ωB97M-V": 0.55, "PBE0-D3(BJ)": 0.45, "r²SCAN-D4": 0.36, "B2GP-PLYP-D3(BJ)": 0.51, "CCSD(T)": 0.52}], "agreement": {"margin": 0.05, "all methods": {"on_each_member's_sign": {"agree": 3, "disagree": 0}, "on_each_pair's_order": {"agree": 2, "disagree": 0, "too_close_to_tell": 1}}, "PBE0-D3(BJ) against ωB97M-V": {"on_each_member's_sign": {"agree": 3, "disagree": 0}, "on_each_pair's_order": {"agree": 3, "disagree": 0}, "mean_difference": 0.0633, "mean_absolute_difference_as_percent_of_the_mean_size": 22.1, "mean_absolute_difference_in_changes_between_members_as_percent_of_their_mean_size": 24.7}, "r²SCAN-D4 against ωB97M-V": {"on_each_member's_sign": {"agree": 3, "disagree": 0}, "on_each_pair's_order": {"agree": 2, "disagree": 0, "too_close_to_tell": 1}, "mean_difference": 0.04, "mean_absolute_difference_as_percent_of_the_mean_size": 31.0, "mean_absolute_difference_in_changes_between_members_as_percent_of_their_mean_size": 33.3}, "B2GP-PLYP-D3(BJ) against ωB97M-V": {"on_each_member's_sign": {"agree": 3, "disagree": 0}, "on_each_pair's_order": {"agree": 3, "disagree": 0}, "mean_difference": 0.04, "mean_absolute_difference_as_percent_of_the_mean_size": 14.1, "mean_absolute_difference_in_changes_between_members_as_percent_of_their_mean_size": 14.9}, "CCSD(T) against ωB97M-V": {"on_each_member's_sign": {"agree": 3, "disagree": 0}, "on_each_pair's_order": {"agree": 3, "disagree": 0}, "mean_difference": -0.0267, "mean_absolute_difference_as_percent_of_the_mean_size": 10.3, "mean_absolute_difference_in_changes_between_members_as_percent_of_their_mean_size": 10.9}}}, {"quantity": "the threshold at 0 K of dissociative ionisation, in eV", "methods_and_checks": ["A threshold is the least energy that an electron has to bring for the parts at rest, with no barrier or resonance calculated, and a negative one means that the step gives out energy. Single points in PySCF, in a triple-zeta basis with diffuse functions (quadruple zeta for CCSD(T)), on ωB97X-D3(BJ) structures, with a shared spin–orbit shift and, unless the value is vertical, zero-point energy. A member may never have been made. Each ion has the lowest form that any start reached. Other isomers weren't searched for, and may lie lower. The check that follows covers only the members that are marked as within it. On 16 measured thresholds of dissociative ionisation (of halomethanes, three hydrides and three carbonyls), ωB97M-V is off by a mean of 0.25 eV (2.1%), which passes the limit of 3% that was set beforehand, as do its trends."], "members": [{"member": "e⁻ + SiBrI → SiI⁺ + Br + 2 e⁻", "ωB97M-V": 10.7, "PBE0-D3(BJ)": 10.94, "r²SCAN-D4": 10.99, "B2GP-PLYP-D3(BJ)": 10.73, "CCSD(T)": 10.71}, {"member": "e⁻ + SiClBrI → SiClI⁺ + Br + 2 e⁻", "ωB97M-V": 11.17, "PBE0-D3(BJ)": 11.36, "r²SCAN-D4": 11.37, "B2GP-PLYP-D3(BJ)": 11.23, "CCSD(T)": 11.23}, {"member": "e⁻ + SiCl2BrI → SiCl2I⁺ + Br + 2 e⁻", "ωB97M-V": 11.32, "PBE0-D3(BJ)": 11.4, "r²SCAN-D4": 11.4, "B2GP-PLYP-D3(BJ)": 11.31, "CCSD(T)": 11.35}], "agreement": {"margin": 0.05, "all methods": {"on_each_member's_sign": {"agree": 3, "disagree": 0}, "on_each_pair's_order": {"agree": 2, "disagree": 0, "too_close_to_tell": 1}}, "PBE0-D3(BJ) against ωB97M-V": {"on_each_member's_sign": {"agree": 3, "disagree": 0}, "on_each_pair's_order": {"agree": 2, "disagree": 0, "too_close_to_tell": 1}, "mean_difference": 0.17, "mean_absolute_difference_as_percent_of_the_mean_size": 1.5, "mean_absolute_difference_in_changes_between_members_as_percent_of_their_mean_size": 25.8}, "r²SCAN-D4 against ωB97M-V": {"on_each_member's_sign": {"agree": 3, "disagree": 0}, "on_each_pair's_order": {"agree": 2, "disagree": 0, "too_close_to_tell": 1}, "mean_difference": 0.19, "mean_absolute_difference_as_percent_of_the_mean_size": 1.7, "mean_absolute_difference_in_changes_between_members_as_percent_of_their_mean_size": 33.9}, "B2GP-PLYP-D3(BJ) against ωB97M-V": {"on_each_member's_sign": {"agree": 3, "disagree": 0}, "on_each_pair's_order": {"agree": 3, "disagree": 0}, "mean_difference": 0.0267, "mean_absolute_difference_as_percent_of_the_mean_size": 0.3, "mean_absolute_difference_in_changes_between_members_as_percent_of_their_mean_size": 11.3}, "CCSD(T) against ωB97M-V": {"on_each_member's_sign": {"agree": 3, "disagree": 0}, "on_each_pair's_order": {"agree": 3, "disagree": 0}, "mean_difference": 0.0333, "mean_absolute_difference_as_percent_of_the_mean_size": 0.3, "mean_absolute_difference_in_changes_between_members_as_percent_of_their_mean_size": 8.1}}}, {"quantity": "the threshold at 0 K of dissociative attachment, with the electron on what remains, in eV", "methods_and_checks": ["A threshold is the least energy that an electron has to bring for the parts at rest, with no barrier or resonance calculated, and a negative one means that the step gives out energy. Single points in PySCF, in a triple-zeta basis with diffuse functions (quadruple zeta for CCSD(T)), on ωB97X-D3(BJ) structures, with a shared spin–orbit shift and, unless the value is vertical, zero-point energy. A member may never have been made. Each ion has the lowest form that any start reached. Other isomers weren't searched for, and may lie lower. Thresholds of attachment aren't checked against measurements."], "members": [{"member": "e⁻ + SiBrI → SiI⁻ + Br", "ωB97M-V": 2.2, "PBE0-D3(BJ)": 2.04, "r²SCAN-D4": 2.01, "B2GP-PLYP-D3(BJ)": 2.13, "CCSD(T)": 2.02}, {"member": "e⁻ + SiClBrI → SiClI⁻ + Br", "ωB97M-V": 0.61, "PBE0-D3(BJ)": 0.79, "r²SCAN-D4": 0.87, "B2GP-PLYP-D3(BJ)": 0.76, "CCSD(T)": 0.63}, {"member": "e⁻ + SiCl2BrI → SiCl2I⁻ + Br", "ωB97M-V": 0.62, "PBE0-D3(BJ)": 0.78, "r²SCAN-D4": 0.84, "B2GP-PLYP-D3(BJ)": 0.76, "CCSD(T)": 0.72}], "agreement": {"margin": 0.05, "all methods": {"on_each_member's_sign": {"agree": 3, "disagree": 0}, "on_each_pair's_order": {"agree": 2, "disagree": 0, "too_close_to_tell": 1}}, "PBE0-D3(BJ) against ωB97M-V": {"on_each_member's_sign": {"agree": 3, "disagree": 0}, "on_each_pair's_order": {"agree": 2, "disagree": 0, "too_close_to_tell": 1}, "mean_difference": 0.06, "mean_absolute_difference_as_percent_of_the_mean_size": 14.6, "mean_absolute_difference_in_changes_between_members_as_percent_of_their_mean_size": 21.4}, "r²SCAN-D4 against ωB97M-V": {"on_each_member's_sign": {"agree": 3, "disagree": 0}, "on_each_pair's_order": {"agree": 2, "disagree": 0, "too_close_to_tell": 1}, "mean_difference": 0.0967, "mean_absolute_difference_as_percent_of_the_mean_size": 19.5, "mean_absolute_difference_in_changes_between_members_as_percent_of_their_mean_size": 28.3}, "B2GP-PLYP-D3(BJ) against ωB97M-V": {"on_each_member's_sign": {"agree": 3, "disagree": 0}, "on_each_pair's_order": {"agree": 2, "disagree": 0, "too_close_to_tell": 1}, "mean_difference": 0.0733, "mean_absolute_difference_as_percent_of_the_mean_size": 10.5, "mean_absolute_difference_in_changes_between_members_as_percent_of_their_mean_size": 13.8}, "CCSD(T) against ωB97M-V": {"on_each_member's_sign": {"agree": 3, "disagree": 0}, "on_each_pair's_order": {"agree": 2, "disagree": 0, "too_close_to_tell": 1}, "mean_difference": -0.02, "mean_absolute_difference_as_percent_of_the_mean_size": 8.7, "mean_absolute_difference_in_changes_between_members_as_percent_of_their_mean_size": 17.6}}}]}